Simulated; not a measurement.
{"formula": "C9H9F3N4O4", "space_group": "P-1", "property": "refractive index and optical absorption", "method": {"name": "r²SCAN+rVV10 by independent particles, moved to HSE06's gap, without excitons, local fields, phonons or spin–orbit coupling", "program": "dft", "known_error": "In our tests on three crystals of molecules or rare-gas atoms the refractive index was 6 to 9% too high, partly because their relaxed cells are denser than the measured ones."}, "notes": ["Local fields, which are strong in a molecule or a molecular ion, would lower the index most along its bonds, and can halve the birefringence, though they hardly changed a carbonate's.", "The onsets rest on HSE06's gap, which is too narrow in such crystals, and leave out excitons, which lower a real edge and so take back much of that error, or reverse it. In our two tests, that gap lay 0.3 and 0.4 eV above the measured edge of absorption.", "Coordinates of k are in the reciprocal axes of the conventional cell.", "The remaining notes are on the crystal's structure and ground state.", "In a crystal of molecules, the gap in r²SCAN+rVV10 was typically 35 to 45% narrower than by G₀W₀ in our tests."], "caution": "The crystal's structure or ground state is in some doubt; see the notes after the results.", "structure": {"cell": {"a": 5.11, "b": 8.472, "c": 12.784, "alpha": 91.49, "beta": 95.8, "gamma": 103.24}, "sites": [["C", "2i", -0.0124, 0.1702, 0.2897], ["C", "2i", 0.2002, 0.6663, 0.2148], ["C", "2i", 0.1855, 0.2377, 0.0215], ["C", "2i", 0.2392, 0.4105, 0.2972], ["C", "2i", 0.2564, 0.0257, 0.41], ["C", "2i", 0.3733, 0.6136, 0.5793], ["C", "2i", 0.4125, 0.3537, 0.6614], ["C", "2i", 0.371, 0.3195, 0.3632], ["C", "2i", 0.4164, 0.2201, 0.1054], ["H", "2i", 0.0993, 0.3932, 0.5588], ["H", "2i", 0.0644, 0.5846, 0.1558], ["H", "2i", 0.0855, 0.7313, 0.2605], ["H", "2i", 0.1765, 0.9345, 0.732], ["H", "2i", 0.075, 0.9285, 0.3968], ["H", "2i", 0.2344, 0.6601, 0.8294], ["H", "2i", 0.3072, 0.0577, 0.4936], ["H", "2i", 0.3464, 0.7538, 0.1769], ["H", "2i", 0.423, -0.0119, 0.3776], ["O", "2i", 0.2383, 0.6819, 0.5175], ["O", "2i", 0.3139, 0.2084, 0.6667], ["O", "2i", 0.3945, 0.646, 0.8828], ["O", "2i", 0.4096, 0.0948, 0.1493], ["N", "2i", 0.0015, 0.3175, 0.2515], ["N", "2i", 0.2027, 0.1662, 0.357], ["N", "2i", 0.2823, 0.4505, 0.5993], ["N", "2i", 0.3442, 0.5705, 0.2828], ["F", "2i", -0.0494, 0.1396, 0.0375], ["F", "2i", 0.1519, 0.3899, 0.0215], ["F", "2i", 0.2445, 0.2, 0.925]], "relaxed_in": "r²SCAN+rVV10", "starting_structure": "a measured one from the Crystallography Open Database"}, "values": {"refractive_index_at_long_wavelengths": 1.68, "electronic_permittivity": 2.81, "refractive_index_at_589_nm": 1.71, "refractive_index_at_589_nm_by_polarisation": {"at 36° from c": 1.46, "at 37° from b": 1.8, "at 47° from a": 1.84}, "birefringence_at_long_wavelengths": 0.334, "birefringence_at_589_nm": 0.377, "abbe_number": 26, "onset_of_direct_absorption_at_1_per_μm_eV": 4.46, "onset_above_band_gap_eV": 0.12, "onset_of_direct_absorption_at_10_per_μm_eV": 4.46, "direct_absorption_at_589_nm_per_μm": 0, "efficiency_of_an_ideal_solar_cell_0.5_μm_thick_by_direct_absorption_percent": 0.0}, "ground_state": {"method": "r²SCAN+rVV10", "program": "dft", "energy_above_hull_meV_per_atom": 207, "magnetic_order": "none"}, "notes_on_the_results": {"notes": ["Every transition is moved up by 0.83 eV, which makes the least direct gap 4.46 eV, as in HSE06. The band gap in HSE06 is 4.34 eV, and without phonons nothing is absorbed between the two.", "The transition across r²SCAN+rVV10's least direct gap, at a point near k = (−0.4, 0.04, 0.08), is weak: its Kane energy 2|p|²/m is 0.56 eV, as a mean over polarisations. The first transition at that point whose mean Kane energy is 1 eV or more lies 0.09 eV higher. But absorption is strong just above that gap, so the transition across the least direct gap doesn't describe the edge.", "Some polarisation reaches 1 per μm at 4.46 eV, and each has done so by 5.74 eV. But they don't all reach it at once until 5.90 eV.", "Up to 11 eV, the mean ε₂, smoothed by 0.1 eV, has 6 peaks, of which the lowest in energy and the most prominent are 3.6 at 4.6 eV, 4.0 at 6.0 eV, 3.2 at 7.6 eV and 0.94 at 9.0 eV.", "The remaining notes are on the crystal's structure and ground state.", "The crystal's relaxation moved far from the starting structure.", "Its volume ends 14% smaller and its cell's c ends 14% shorter than in the measured structure from which it began. The calculation leaves out thermal and zero-point expansion."]}, "run_times": {"this_property": ["HSE06 single point with band energies (58 atoms, 16 k-points, bands at 7 k-points): 39 s on 32 vCPUs (Intel Xeon).", "r²SCAN+rVV10 single point with independent-particle optics (58 atoms, 36 k-points, 244 bands, k·p interpolation between the k-points): 37 s on 16 vCPUs (AMD EPYC).", "r²SCAN+rVV10 single point with independent-particle optics (58 atoms, 36 k-points, 1 k-point for the optics, 86 empty bands): 26 s on 16 vCPUs (AMD EPYC).", "Together these used 38 vCPU-minutes."]}}